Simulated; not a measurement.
{"formula": "Bi2SbS4Br", "space_group": "C2/m", "property": "refractive index and optical absorption", "method": {"name": "r²SCAN with spin–orbit coupling, by independent particles, with the shift that would give HSE06's gap without the coupling, and without excitons, local fields or phonons", "program": "dft", "known_error": "In our tests it missed 15 measured gaps of compounds of Tl, Pb or Bi by 0.4 eV on average, mostly too low, and eight refractive indices were 4% too high."}, "notes": ["Each transition is smeared by 0.1 eV, which limits how well an onset is placed.", "The remaining notes are on the crystal's structure and ground state.", "Without spin–orbit coupling, the gap in r²SCAN+rVV10 of a compound of Pb, Bi or Po can be far wider than the real one, as it is in PbTe and Bi₂Te₃.", "With spin–orbit coupling a gap in r²SCAN+rVV10 is usually too narrow, so it needn't be nearer the real one than the gap without."], "structure": {"cell": {"a": 12.74, "b": 3.976, "c": 8.444, "beta": 113.22}, "sites": [["Bi", "4i", 0.2082, 0, 0.7216], ["Sb", "2a", 0, 0, 0], ["S", "4i", 0.1648, 0, 0.3273], ["S", "4i", 0.369, 0, 0.0551], ["Br", "2d", 0, 0.5, 0.5]], "relaxed_in": "r²SCAN+rVV10", "starting_structure": "a calculated one, made by putting other elements into a structure from the Materials Project or the Crystallography Open Database and relaxing it with the learned potential PET-OMat"}, "values": {"refractive_index_at_long_wavelengths": 4.0, "electronic_permittivity": 16.0, "refractive_index_at_589_nm": 4.33, "refractive_index_at_589_nm_by_polarisation": {"along b": 4.26, "at 47° from c": 4.22, "at 24° from a": 4.51}, "birefringence_at_long_wavelengths": 0.332, "birefringence_at_589_nm": 0.285, "abbe_number": null, "onset_of_direct_absorption_at_1_per_μm_eV": 0.78, "onset_above_band_gap_eV": 0.51, "onset_of_direct_absorption_at_10_per_μm_eV": 1.3, "direct_absorption_at_589_nm_per_μm": 30, "efficiency_of_an_ideal_solar_cell_0.5_μm_thick_by_direct_absorption_percent": 2.8}, "ground_state": {"method": "r²SCAN+rVV10", "program": "dft", "energy_above_hull_meV_per_atom": 29, "magnetic_order": "none"}, "notes_on_the_results": {"notes": ["Every transition is moved up by 0.28 eV, which without the coupling would make the least direct gap 1.10 eV, as in HSE06. The coupling narrows r²SCAN's least direct gap by 0.33 eV, to 0.48 eV, which the shift makes 0.76 eV. It narrows r²SCAN's band gap by 0.34 eV, and the same change turns the 0.61 eV in HSE06 into 0.27 eV.", "Some polarisation reaches 1 per μm at 0.76 eV, and at 0.89 eV all of them do, a spread of 0.12 eV. The first polarisation lies along a and the last nearly perpendicular to the ab plane, 88° apart.", "Up to 8 eV, the mean ε₂, smoothed by 0.1 eV, has a peak of 18 at 3.4 eV.", "Light of 589 nm lies above the direct gap, so the index there is the real part of a complex one, which we haven't tested and which can change fast with the wavelength. The mean index doesn't rise from 656 nm to 486, where it is 4.32 and 4.28, so it has no Abbe number.", "Sunlight (AM1.5G) offers 69.0 mA/cm² above the band gap of 0.27 eV, of which a film 500 nm thick on a mirror, with no reflection at its front, absorbs 54.9 by direct transitions. With only the radiative loss of a perfect absorber with that gap, a film's efficiency would be 2.8%.", "Without the coupling, by the same functional and shift, absorption would reach 1 per μm at 1.19 eV, which is 0.58 eV above its band gap of 0.61 eV; the spread between polarisations would be 0.24 eV; at 589 nm the absorption would be 20 per μm and the index 4.13; a film's efficiency would be 12.5%."]}, "run_times": {"this_property": ["r²SCAN single point, 2 runs (8 atoms): 8 s (60 k-points) and 17 s (225 k-points) on 4 vCPUs (Intel Xeon).", "r²SCAN single point with band energies (8 atoms, 120 k-points, bands at 227 k-points): 11 s on 16 vCPUs (Intel Xeon).", "r²SCAN single point with band energies, 2 runs (8 atoms, 120 k-points): 13 s (bands at 15 k-points) and 16 s (bands at 37 k-points) on 4 vCPUs (Intel Xeon).", "HSE06 single point with band energies (8 atoms, 108 k-points, bands at 4 k-points): 44 s on 16 vCPUs (Intel Xeon).", "r²SCAN+SOC single point with band energies (8 atoms, 108 k-points, with a search for the band edges over many further k-points): 13 s on 16 vCPUs (Intel Xeon).", "r²SCAN+SOC ground state and band symmetries (8 atoms, 256 k-points): 62 s on 16 vCPUs (Intel Xeon).", "r²SCAN+SOC single point with independent-particle optics (8 atoms, 288 k-points, 2,304-point k-mesh for the optics, 150 bands): 6.9 min on 16 vCPUs (Intel Xeon).", "r²SCAN single point with independent-particle optics (8 atoms, 288 k-points, 2,304-point k-mesh for the optics, 75 bands): 43 s on 16 vCPUs (Intel Xeon).", "r²SCAN single point with independent-particle optics (8 atoms, 200 k-points, 100-point k-mesh for the optics, 75 bands, k·p interpolation between the k-points): 50 s on 4 vCPUs (Intel Xeon).", "Together these used 2.7 vCPU-hours."]}}